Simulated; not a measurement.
{"formula": "CaPbGeBr6", "space_group": "P-31c", "property": "electric field gradients and quadrupole couplings", "method": {"name": "r²SCAN+rVV10", "program": "dft", "known_error": "In our tests on 74 crystals, 83 quadrupole couplings of various elements lay typically 10% from the measured ones, and within 25% four times in five, though small ones can be far off."}, "notes": ["The gradients are for atoms at rest. Vzz is the tensor's principal value of largest size. A coupling is the size of eQVzz/h, for the isotope's tabulated quadrupole moment Q (Stone, IAEA, INDC(NDS)-0833, 2021).", "Spin–orbit coupling is left out, which can move the gradients at and beside Pb. In our tests it moved some heavy elements' by next to nothing, and Bi's in Bi₂Se₃ by over half.", "We haven't compared a gradient at Pb with measurement, so the known error doesn't cover it.", "The remaining notes are on the crystal's structure and ground state.", "Without spin–orbit coupling, the gap in r²SCAN+rVV10 of a halide of Tl or Pb is typically about 10% too narrow.", "With spin–orbit coupling a gap in r²SCAN+rVV10 is usually too narrow, so it needn't be nearer the real one than the gap without."], "caution": "Some of these results are doubtful; see the notes after them.", "values": {"sites": {"Ca": {"Vzz_1e21_V_per_m2": 0.33, "asymmetry": 0.0, "isotope": "43Ca", "quadrupole_coupling_size_MHz": 0.325, "highest_NQR_line_MHz": 0.07}, "Pb": {"Vzz_1e21_V_per_m2": 1.75, "asymmetry": 0.0}, "Ge": {"Vzz_1e21_V_per_m2": 0.27, "asymmetry": 0.0, "isotope": "73Ge", "quadrupole_coupling_size_MHz": 1.3, "highest_NQR_line_MHz": 0.217}, "Br": {"Vzz_1e21_V_per_m2": 18.2, "asymmetry": 0.88, "Vzz_axis": "at 24° to its shortest bond (to Ge)", "isotope": "79Br", "quadrupole_coupling_size_MHz": 136, "highest_NQR_line_MHz": 76.3}}}, "structure": {"cell": {"a": 7.202, "c": 13.022}, "sites": [["Ca", "2c", "1/3", "2/3", 0.25], ["Pb", "2b", 0, 0, 0], ["Ge", "2d", "2/3", "1/3", 0.25], ["Br", "12i", 0.0091, 0.356, 0.6269]], "relaxed_in": "r²SCAN+rVV10", "starting_structure": "a calculated one from the Alexandria database"}, "ground_state": {"method": "r²SCAN+rVV10", "program": "dft", "energy_above_hull_meV_per_atom": 30, "magnetic_order": "none"}, "notes_on_the_results": {"notes": ["By Löwdin's projections, Br's p orbital along the axis of Vzz holds 1.67 electrons, and the two across it 1.86 each on average. These counts move charge from anions to cations, so they compare only between sites with like neighbours, and to about 0.03 electron. In our tests an imbalance of under 0.2 electron followed the gradient poorly.", "Where the asymmetry is near 1, Vzz's sign and axis say little."]}, "run_times": {"this_property": ["r²SCAN+rVV10 single point with electric field gradients (18 atoms, 75 k-points): 13 s on 16 vCPUs (Intel Xeon).", "r²SCAN+rVV10 single point (18 atoms, 75 k-points): 6 s on 16 vCPUs (AMD EPYC).", "Together these used 5.1 vCPU-minutes."]}}